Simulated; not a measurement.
{"series": "added X (14.2 per nm², or 1 for each (1×1) cell of the unreconstructed face), on W(110), with half a layer of O in threefold hollows (2×1)", "what_changes": "the halogen X", "about": "These values are gathered from the members' own records, and the series may have further members that aren't given here. A pair of members is compared in the methods that have both. The methods disagree on it if two put it in opposite orders, each by more than any stated margin, and it's otherwise too close to tell if one is within that margin. Signs are counted likewise. A percentage is null where the mean size is within the margin. Agreement between methods doesn't show that they're right.", "quantities": [{"quantity": "the mean energy of 1/2 X₂(g) → X(surface), in eV", "methods_and_checks": ["r²SCAN+rVV10, on the lowest structures that a search on learned potentials and DFT's relaxations found. A mean or a change counts from the starting surface. RPBE and rev-vdW-DF2 are single points on the r²SCAN+rVV10 structures and lattice, and of those only rev-vdW-DF2 has dispersion. The cell keeps the untreated lattice, so a modified layer can be strained. Energies have no zero-point, thermal or spin–orbit terms, and none is a barrier. Against measurements, r²SCAN+rVV10 overbound atoms on metals by a mean 12% of their bonds (28% for halogens), where RPBE erred by 5%, and its shifts of levels were off by 38%. Both missed our marks."], "members": [{"member": "F", "note": "Back bonds broken in the cell: 12. Added atoms that lie beneath a neighbour: 0. The starting surface's adsorbed O counts among its own atoms, so an O's hop to another site also breaks back bonds. Atoms other than H, N, O, S and halogens that lie over 1.2 Å from the starting places that they best match: 2 W (up to 4.0 Å; 2 lifted by over 1.5 Å, and at most 3.4).", "r²SCAN+rVV10": -3.63, "RPBE": -3.15, "rev-vdW-DF2": -3.41}, {"member": "Cl", "note": "Back bonds broken in the cell: 19. Added atoms that lie beneath a neighbour: 4. The starting surface's adsorbed O counts among its own atoms, so an O's hop to another site also breaks back bonds. Atoms other than H, N, O, S and halogens that lie over 1.2 Å from the starting places that they best match: 3 W (up to 5.9 Å; 3 lifted by over 1.5 Å, and at most 5.5). New bonds among the surface's own atoms: 7 W–O.", "r²SCAN+rVV10": -1.58, "RPBE": -1.01, "rev-vdW-DF2": -1.41}], "agreement": {"margin": 0.03, "all methods": {"on_each_member's_sign": {"agree": 2, "disagree": 0}, "on_each_pair's_order": {"agree": 1, "disagree": 0}}, "RPBE against r²SCAN+rVV10": {"on_each_member's_sign": {"agree": 2, "disagree": 0}, "on_each_pair's_order": {"agree": 1, "disagree": 0}, "mean_difference": 0.525, "mean_absolute_difference_as_percent_of_the_mean_size": 20.2, "mean_absolute_difference_in_changes_between_members_as_percent_of_their_mean_size": 4.4}, "rev-vdW-DF2 against r²SCAN+rVV10": {"on_each_member's_sign": {"agree": 2, "disagree": 0}, "on_each_pair's_order": {"agree": 1, "disagree": 0}, "mean_difference": 0.195, "mean_absolute_difference_as_percent_of_the_mean_size": 7.5, "mean_absolute_difference_in_changes_between_members_as_percent_of_their_mean_size": 2.4}}}, {"quantity": "the change of the work function, in eV", "methods_and_checks": ["r²SCAN+rVV10, on the lowest structures that a search on learned potentials and DFT's relaxations found. A mean or a change counts from the starting surface. RPBE and rev-vdW-DF2 are single points on the r²SCAN+rVV10 structures and lattice, and of those only rev-vdW-DF2 has dispersion. The cell keeps the untreated lattice, so a modified layer can be strained. Energies have no zero-point, thermal or spin–orbit terms, and none is a barrier. Against measurements, r²SCAN+rVV10 overbound atoms on metals by a mean 12% of their bonds (28% for halogens), where RPBE erred by 5%, and its shifts of levels were off by 38%. Both missed our marks. A rebuilt layer's shift of levels depends on the structure that its search ended in, which all the methods share. In 76 such layers a second search moved it by a mean 22% (0.24 eV) in r²SCAN+rVV10, and by up to 2 eV, with a change of sign. It moved 78 plain overlayers' shifts by a mean 4%, and seven of those by 0.05 to 0.5 eV."], "members": [{"member": "F", "r²SCAN+rVV10": 1.2, "RPBE": 1.16, "rev-vdW-DF2": 1.13}, {"member": "Cl", "r²SCAN+rVV10": 0.63, "RPBE": 0.6, "rev-vdW-DF2": 0.39}], "agreement": {"margin": 0.03, "all methods": {"on_each_member's_sign": {"agree": 2, "disagree": 0}, "on_each_pair's_order": {"agree": 1, "disagree": 0}}, "RPBE against r²SCAN+rVV10": {"on_each_member's_sign": {"agree": 2, "disagree": 0}, "on_each_pair's_order": {"agree": 1, "disagree": 0}, "mean_difference": -0.035, "mean_absolute_difference_as_percent_of_the_mean_size": 3.8, "mean_absolute_difference_in_changes_between_members_as_percent_of_their_mean_size": 1.8}, "rev-vdW-DF2 against r²SCAN+rVV10": {"on_each_member's_sign": {"agree": 2, "disagree": 0}, "on_each_pair's_order": {"agree": 1, "disagree": 0}, "mean_difference": -0.155, "mean_absolute_difference_as_percent_of_the_mean_size": 16.9, "mean_absolute_difference_in_changes_between_members_as_percent_of_their_mean_size": 29.8}}}, {"quantity": "the energy to take off WOX₄(g), in eV", "methods_and_checks": ["r²SCAN+rVV10. Each value is one local removal from the lowest structure that a search found, with ligands from within 5 Å. What stays behind was only relaxed, so a value is an upper bound, and can jump by several eV between members with the atom that was within reach and how well its hole heals. All the methods share those structures, so their agreement doesn't make such a jump a trend in etching. None has been checked against a measurement. RPBE and rev-vdW-DF2 are single points on the r²SCAN+rVV10 structures and lattice, and of those only rev-vdW-DF2 has dispersion. The cell keeps the untreated lattice, so a modified layer can be strained. Energies have no zero-point, thermal or spin–orbit terms, and none is a barrier."], "members": [{"member": "F", "note": "Bonds cut: 1 W–F and 2 W–O. It had 5 of its 5 ligands already.", "r²SCAN+rVV10": 1.74, "RPBE": 0.32, "rev-vdW-DF2": 1.39}, {"member": "Cl", "note": "Bonds cut: 1 W–W, 3 W–Cl and 3 W–O. It had 4 of its 5 ligands, and took 1 from other atoms.", "r²SCAN+rVV10": 2.17, "RPBE": -0.11, "rev-vdW-DF2": 1.76}], "agreement": {"margin": 0.03, "all methods": {"on_each_member's_sign": {"agree": 1, "disagree": 1}, "on_each_pair's_order": {"agree": 0, "disagree": 1}}, "RPBE against r²SCAN+rVV10": {"on_each_member's_sign": {"agree": 1, "disagree": 1}, "on_each_pair's_order": {"agree": 0, "disagree": 1}, "mean_difference": -1.85, "mean_absolute_difference_as_percent_of_the_mean_size": 94.6, "mean_absolute_difference_in_changes_between_members_as_percent_of_their_mean_size": 200.0}, "rev-vdW-DF2 against r²SCAN+rVV10": {"on_each_member's_sign": {"agree": 2, "disagree": 0}, "on_each_pair's_order": {"agree": 1, "disagree": 0}, "mean_difference": -0.38, "mean_absolute_difference_as_percent_of_the_mean_size": 19.4, "mean_absolute_difference_in_changes_between_members_as_percent_of_their_mean_size": 14.0}}}, {"quantity": "the energy to take off WO₂X₂(g), in eV", "methods_and_checks": ["r²SCAN+rVV10. Each value is one local removal from the lowest structure that a search found, with ligands from within 5 Å. What stays behind was only relaxed, so a value is an upper bound, and can jump by several eV between members with the atom that was within reach and how well its hole heals. All the methods share those structures, so their agreement doesn't make such a jump a trend in etching. None has been checked against a measurement. RPBE and rev-vdW-DF2 are single points on the r²SCAN+rVV10 structures and lattice, and of those only rev-vdW-DF2 has dispersion. The cell keeps the untreated lattice, so a modified layer can be strained. Energies have no zero-point, thermal or spin–orbit terms, and none is a barrier."], "members": [{"member": "F", "note": "Bonds cut: 3 W–F and 5 W–O. It had 3 of its 4 ligands, and took 1 from other atoms.", "r²SCAN+rVV10": 2.01, "RPBE": 0.89, "rev-vdW-DF2": 1.83}, {"member": "Cl", "note": "Bonds cut: 2 W–Cl and 4 W–O. It had 4 of its 4 ligands already.", "r²SCAN+rVV10": 1.79, "RPBE": -0.7, "rev-vdW-DF2": 1.26}], "agreement": {"margin": 0.03, "all methods": {"on_each_member's_sign": {"agree": 1, "disagree": 1}, "on_each_pair's_order": {"agree": 1, "disagree": 0}}, "RPBE against r²SCAN+rVV10": {"on_each_member's_sign": {"agree": 1, "disagree": 1}, "on_each_pair's_order": {"agree": 1, "disagree": 0}, "mean_difference": -1.8, "mean_absolute_difference_as_percent_of_the_mean_size": 95.0, "mean_absolute_difference_in_changes_between_members_as_percent_of_their_mean_size": 622.7}, "rev-vdW-DF2 against r²SCAN+rVV10": {"on_each_member's_sign": {"agree": 2, "disagree": 0}, "on_each_pair's_order": {"agree": 1, "disagree": 0}, "mean_difference": -0.355, "mean_absolute_difference_as_percent_of_the_mean_size": 18.7, "mean_absolute_difference_in_changes_between_members_as_percent_of_their_mean_size": 159.1}}}]}